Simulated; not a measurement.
{"formula": "Cu2HgO3", "space_group": "Pmmn", "property": "band gap", "method": {"name": "HSE06, without phonons or spin–orbit coupling", "program": "dft", "known_error": "In our tests on nine magnetic oxides of copper, HSE06's gap was always wider than the measured one, by 1.4 eV on average."}, "notes": ["Whether the gap is direct is judged in the zone of the magnetic cell, which is twice as large as the crystal's primitive cell and folds its bands.", "HSE06 with spin–orbit coupling isn't set up here for magnets.", "Spin–orbit coupling, which is left out, may change this gap.", "The remaining notes are on the crystal's structure and ground state.", "r²SCAN binds monovalent Cu in oxides too weakly against divalent Cu and the metal, by about 0.1 eV for each Cu atom in our test against measurement. So it makes Cu₂O unstable against CuO and Cu, though the real one is stable.", "Without a U, r²SCAN can turn an insulating oxide or halide with moments into a metal.", "r²SCAN can give a metal moments that are too large, or that the real one lacks, and can choose the wrong order."], "structure": {"origin_choice": 2, "cell": {"a": 3.899, "b": 9.877, "c": 3.892}, "sites": [["Cu", "4e", 0.25, 0.5858, 0.1542], ["Hg", "2a", 0.25, 0.25, 0.3085], ["O", "2b", 0.25, 0.75, 0.4141], ["O", "4e", 0.25, 0.075, 0.8808]], "relaxed_in": "r²SCAN", "starting_structure": "a calculated one from the Alexandria database"}, "values": {"band_gap_eV": 1.21, "gap_type": "indirect", "least_direct_gap_eV": 1.89, "band_gap_with_spin_orbit_eV": null, "sizes_of_the_largest_moments_within_atomic_spheres_μB": {"Cu": 0.69}}, "ground_state": {"method": "r²SCAN", "program": "dft", "energy_above_hull_meV_per_atom": 84, "band_gap_eV": 0.0, "band_gap_with_spin_orbit_eV": 0.0, "magnetic_order": "antiferromagnetic"}, "notes_on_the_results": {"notes": ["The structure was relaxed as a metal's, since r²SCAN leaves it no gap."]}, "run_times": {"this_property": ["HSE06 single point with band energies, 2 runs (24 atoms, 48 k-points, spin-polarised): 1.8 min (bands at 3 k-points) and 3.6 min (bands at 5 k-points) on 16 vCPUs (Intel Xeon)."]}}